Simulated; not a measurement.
{"formula": "K3MnCl6", "space_group": "P2_1/c", "property": "a calculation that gave no result", "of": {"calculation": "magnetocrystalline anisotropy", "settings": {"functional": "r2SCAN", "self-consistent": false}}, "method": {"name": "magnetocrystalline anisotropy, for the crystal as relaxed in r²SCAN+U+rVV10 (U = 1.7 eV on Mn)", "program": "dft"}, "notes": ["The remaining notes are on the crystal's structure and ground state.", "In our tests on five chlorides and bromides, the gap in r²SCAN with a U was up to 1.5 eV too narrow.", "r²SCAN+U+rVV10 can choose the wrong magnetic order, or give one to a crystal that really has none."], "caution": "The crystal's structure or ground state is in some doubt; see the notes after the results.", "structure": {"cell": {"a": 6.978, "b": 7.792, "c": 12.128, "beta": 123.69}, "sites": [["K", "2a", 0, 0, 0], ["K", "4e", 0.2171, 0.0861, 0.7527], ["Mn", "2d", 0.5, 0, 0.5], ["Cl", "4e", 0.1779, 0.1562, 0.4565], ["Cl", "4e", 0.2696, 0.7173, 0.4321], ["Cl", "4e", 0.3959, 0.0402, 0.2844]], "relaxed_in": "r²SCAN+U+rVV10 (U = 1.7 eV on Mn)", "starting_structure": "a calculated one from the Alexandria database"}, "ground_state": {"method": "r²SCAN+U+rVV10", "program": "dft", "energy_above_hull_meV_per_atom": 31, "magnetic_order": "ferromagnetic", "kind_of_order_is_decided_in_this_method": false}, "notes_on_the_results": {"notes": ["The anisotropy is not settled, since second variation comes out unstable, and self-consistent runs alone aren't made for an order of so low a symmetry. The finest k-mesh has 36 points, with a smearing of 0.05 eV. An unstable response may be the method's fault, or the calculated collinear order may be no minimum.", "The remaining notes are on the crystal's structure and ground state.", "Another structure of this formula, one built by analogy with a form of K₃ScCl₆, in space group P2_1/c too but with its atoms arranged differently, lies 29 meV per atom below the crystal.", "The magnetic order is undecided, since the lowest states are too close to rank with confidence.", "The gap depends on the order: in r²SCAN+U+rVV10 and on the same k-points, another state, with opposed spins and no net moment, has a gap that is 0.08 eV wider."]}, "run_times": {"this_calculation": ["r²SCAN single point with force-theorem magnetic anisotropy, stopped by an error, 3 runs (20 atoms, 36 k-points, spin-polarised): 43 s to 2.2 min each on 16 vCPUs, summing to 4.1 min.", "r²SCAN single point (20 atoms, 36 k-points, spin-polarised): 26 s on 16 vCPUs (Intel Xeon).", "pymatgen, Ewald sums of magnetic dipoles: 1 s on 4 vCPUs (AMD EPYC).", "Together these used 73 vCPU-minutes."]}}